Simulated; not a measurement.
{"material": "amorphous Sn₃₉Zn₃₁In₃₀ oxide", "family": "amorphous oxide semiconductors", "design": {"base": "Sn", "second": "Zn", "second_percent": 31, "third": "In", "third_percent": 30, "fourth": null, "fourth_percent": 0}, "nominal_atomic_percent": {"In": 11.81, "O": 60.63, "Sn": 15.35, "Zn": 12.2}, "method": "One cell of this glass, which learned potentials quenched from the melt and DFT then relaxed. One cell's values scatter about the glass's. Springs kept the hot anions from pairing. So fast a quench leaves more disorder than a real glass has, and the composition may really crystallise or unmix. VASP then calculated the cells in r²SCAN+rVV10 at one k-point, without spin. A cell counts as relaxed if no force is over 0.15 eV/Å. A learned potential proposes how the ions follow a strain or a field, and directions in which it slides are pinned. That can leave one cell's modulus a fifth too high. The moduli are Voigt's averages, an upper bound. Neighbours are counted within 1.32 times the cation's usual distance to its three nearest anions, and their means are over the cations. The mean bond length averages each kind of bond's median. The formation energy is from the elements' crystals and molecules, whose runs had their own cutoff and k-meshes, with no correction. The electrons' responses are plain r²SCAN's. The spectrum is of independent electrons on a finer mesh, with the empty bands raised by HSE06's shift. Tauc's line is fitted where α is 30,000 to 200,000 per cm, and no gap is given where it ends well below the cells' lowest transitions. The index is at 633 nm, from ε∞ in a finite field, with that spectrum's dispersion.", "check_against_measurements": {"summary": "Against measurements on dense films and bulk glasses of oxides and oxynitrides, this method's mean error, and its root-mean-square error in a change, were: density 1% low and 5% (45 cases); Young's modulus 18% low and 21% (29 cases); index 1% high and 3% (34 cases); dielectric constant κ 3% low and 37% (76 cases); Tauc gap 13% low and 23% (31 cases, and 1 with no value). Over amorphous materials of all sorts, they were 1% high and 2% for 50 bond lengths, and 1% high and 13% for 53 coordination numbers. No formation energy or thermal conductivity was compared.", "properties": {"density": {"bar": "met", "least_change_taken_as_resolved": "12%"}, "Young's modulus": {"bar": "missed, with an error in a change of 21% (23% among films), against a bar of 11% and 64% for predicting no change", "least_change_taken_as_resolved": "26%"}, "refractive index": {"bar": "missed, with an error in a change of 4.1% among films, against a bar of 3.5% and 19% for predicting no change", "least_change_taken_as_resolved": "7%"}, "dielectric constant κ": {"bar": "missed, with an error in a change of 37% (45% among films), against a bar of 15% and 90% for predicting no change", "least_change_taken_as_resolved": "57%"}, "mean bond length": {"bar": "missed, with an error in a change of 2.7% among films, against a bar of 2% and 22% for predicting no change", "least_change_taken_as_resolved": "4%"}, "mean coordination number": {"bar": "missed, with an error in a change of 13% (15% among films), against a bar of 10% and 69% for predicting no change", "least_change_taken_as_resolved": "17%"}}}, "atoms_in_the_cell": {"In": 12, "O": 60, "Sn": 15, "Zn": 12}, "density_g_per_cm3": 6.471, "youngs_modulus_gpa": 100.253, "mean_coordination": 5.41, "mean_bond_length_angstrom": 2.082, "formation_energy_ev_per_atom": -1.721, "bulk_modulus_gpa": 96.976, "shear_modulus_gpa": 37.754, "failures": [], "structure_from_the_learned_potential": {"cubic_cell_side_angstrom": 10.828, "positions_angstrom": {"In": [[10.278, 0.071, 8.826], [0.81, 9.596, 3.701], [6.908, 1.676, 2.194], [4.268, 2.102, 0.512], [9.635, 9.939, 0.979], [4.548, 7.022, 9.319], [0.97, 6.453, 4.518], [9.67, 6.194, 9.488], [7.093, 5.394, 7.509], [3.409, 6.95, 2.156], [4.479, 3.464, 8.523], [1.253, 2.931, 9.268]], "O": [[2.636, 6.881, 6.549], [8.361, 0.811, 4.586], [3.102, 9.966, 5.923], [1.81, 5.688, 2.722], [0.101, 4.638, 8.64], [5.379, 1.635, 9.38], [9.914, 5.772, 3.503], [4.974, 5.723, 1.972], [7.602, 10.46, 2.058], [0.388, 9.683, 10.381], [5.843, 3.397, 1.17], [0.884, 2.92, 3.781], [5.25, 4.602, 6.936], [5.555, 10.454, 4.721], [8.321, 0.733, 7.775], [10.629, 0.38, 2.341], [0.866, 10.166, 7.562], [3.235, 8.757, 9.001], [3.126, 2.999, 2.153], [8.654, 10.224, 9.922], [0.521, 7.395, 8.39], [0.801, 4.96, 5.978], [2.638, 3.934, 7.552], [7.316, 5.436, 5.168], [5.714, 7.114, 7.63], [0.491, 2.113, 7.371], [10.717, 6.756, 0.332], [3.917, 4.603, 4.598], [3.165, 1.798, 5.31], [4.796, 8.813, 2.278], [4.923, 1.023, 2.211], [8.415, 8.097, 0.51], [5.616, 10.291, 7.736], [8.301, 3.607, 7.4], [0.311, 3.841, 0.55], [2.444, 7.951, 3.821], [2.564, 8.272, 0.882], [7.823, 8.656, 5.643], [8.699, 6.681, 7.757], [7.552, 8.016, 2.937], [10.411, 8.543, 2.474], [7.847, 5.47, 1.995], [0.39, 0.402, 4.977], [5.92, 7.229, 0.069], [5.988, 2.083, 6.336], [9.315, 3.137, 5.052], [0.213, 8.183, 5.443], [7.755, 1.789, 0.151], [6.662, 3.206, 3.734], [2.709, 10.466, 3.184], [5.625, 5.012, 9.495], [10.427, 1.835, 9.954], [3.084, 3.24, 10.092], [8.344, 4.71, 10.36], [8.997, 2.848, 2.346], [5.844, 10.053, 10.461], [5.101, 7.689, 5.03], [3.139, 0.387, 10.775], [3.333, 1.017, 7.803], [2.604, 6.238, 9.607]], "Sn": [[10.12, 1.646, 3.773], [7.987, 1.967, 6.25], [7.128, 0.556, 9.468], [4.045, 9.178, 4.21], [1.397, 7.968, 10.173], [8.329, 4.432, 3.718], [6.592, 8.801, 1.205], [6.41, 5.241, 0.528], [1.369, 3.892, 2.161], [1.682, 0.78, 6.458], [9.287, 3.056, 0.25], [1.655, 5.705, 7.832], [4.141, 10.525, 9.22], [4.685, 0.585, 6.259], [9.281, 7.001, 1.965]], "Zn": [[3.358, 9.997, 1.377], [6.306, 8.699, 6.798], [6.873, 7.154, 4.465], [2.437, 3.745, 5.537], [10.23, 3.809, 6.861], [5.597, 3.758, 5.263], [7.577, 9.876, 4.07], [4.374, 6.188, 6.026], [1.744, 8.574, 6.918], [9.404, 7.855, 6.389], [4.719, 4.067, 2.847], [3.362, 1.452, 3.371]]}}, "structure_relaxed_by_dft": {"cubic_cell_side_angstrom": 10.796, "positions_angstrom": {"In": [[10.205, 0.049, 8.764], [0.828, 9.562, 3.692], [6.879, 1.648, 2.201], [4.245, 2.11, 0.5], [9.61, 9.934, 0.964], [4.523, 7.0, 9.282], [0.976, 6.443, 4.498], [9.62, 6.208, 9.482], [7.06, 5.382, 7.515], [3.407, 6.931, 2.123], [4.442, 3.45, 8.477], [1.227, 2.912, 9.246]], "O": [[2.646, 6.851, 6.545], [8.337, 0.81, 4.556], [3.112, 9.931, 5.915], [1.796, 5.683, 2.684], [0.079, 4.626, 8.643], [5.351, 1.643, 9.356], [9.903, 5.738, 3.488], [4.968, 5.698, 1.97], [7.599, 10.421, 2.039], [0.369, 9.654, 10.33], [5.833, 3.371, 1.181], [0.897, 2.933, 3.803], [5.219, 4.605, 6.913], [5.562, 10.432, 4.716], [8.29, 0.735, 7.735], [10.622, 0.41, 2.31], [0.86, 10.138, 7.534], [3.194, 8.737, 8.918], [3.103, 2.978, 2.141], [8.588, 10.152, 9.873], [0.505, 7.383, 8.361], [0.758, 4.978, 5.966], [2.607, 3.913, 7.511], [7.301, 5.412, 5.16], [5.744, 7.113, 7.65], [0.459, 2.115, 7.337], [10.717, 6.719, 0.351], [3.876, 4.581, 4.572], [3.164, 1.793, 5.297], [4.812, 8.773, 2.287], [4.894, 0.983, 2.179], [8.406, 8.037, 0.48], [5.612, 10.273, 7.736], [8.242, 3.596, 7.39], [0.293, 3.817, 0.546], [2.472, 7.904, 3.811], [2.611, 8.276, 0.845], [7.842, 8.649, 5.646], [8.687, 6.654, 7.723], [7.556, 7.974, 2.926], [10.373, 8.54, 2.465], [7.833, 5.437, 1.981], [0.392, 0.407, 4.955], [5.894, 7.203, 0.066], [5.957, 2.08, 6.344], [9.296, 3.131, 5.039], [0.249, 8.182, 5.416], [7.716, 1.761, 0.143], [6.643, 3.168, 3.745], [2.713, 10.425, 3.187], [5.59, 4.981, 9.47], [10.37, 1.802, 9.921], [3.057, 3.258, 10.064], [8.298, 4.693, 10.315], [8.977, 2.842, 2.336], [5.797, 10.018, 10.447], [5.122, 7.678, 5.055], [3.089, 0.405, 10.738], [3.307, 1.023, 7.79], [2.588, 6.221, 9.58]], "Sn": [[10.098, 1.647, 3.76], [7.954, 1.97, 6.215], [7.08, 0.539, 9.421], [4.059, 9.144, 4.203], [1.389, 7.95, 10.146], [8.302, 4.417, 3.706], [6.588, 8.762, 1.193], [6.388, 5.215, 0.525], [1.353, 3.88, 2.154], [1.667, 0.791, 6.443], [9.238, 3.038, 0.239], [1.629, 5.683, 7.809], [4.102, 10.494, 9.202], [4.669, 0.579, 6.25], [9.275, 6.972, 1.961]], "Zn": [[3.416, 10.003, 1.384], [6.309, 8.681, 6.787], [6.897, 7.145, 4.486], [2.367, 3.724, 5.485], [10.161, 3.834, 6.858], [5.551, 3.735, 5.252], [7.592, 9.832, 4.056], [4.35, 6.155, 5.971], [1.814, 8.563, 6.947], [9.432, 7.851, 6.399], [4.699, 4.041, 2.837], [3.353, 1.447, 3.366]]}}, "run_times": ["melt and quench on the learned potential PET-MAD-S 1.6 (with VASP's single points, to correct its pressure), 6 runs (99 to 104 atoms): 2,245 to 9,154 s each on 16 vCPUs (AMD EPYC, Intel Xeon).", "r²SCAN+rVV10 relaxation in VASP, 6 runs (99 to 104 atoms): 1,005 to 5,349 s each on 16 vCPUs (AMD EPYC).", "r²SCAN response to a field in VASP, 4 runs (99 to 104 atoms): 1,639 to 5,174 s each on 16 vCPUs (AMD EPYC, Intel Xeon).", "r²SCAN+rVV10 force constants in VASP, 4 runs (99 to 104 atoms): 1,462 to 2,433 s each on 16 vCPUs (AMD EPYC, Intel Xeon).", "r²SCAN+rVV10 elastic constants in VASP, 6 runs (99 to 104 atoms): 2,262 to 21,533 s each on 16 vCPUs (AMD EPYC, Intel Xeon).", "HSE06 levels in VASP, 4 runs (99 to 104 atoms): 348 to 432 s each on 16 vCPUs (AMD EPYC, Intel Xeon).", "r²SCAN optical spectrum in VASP, 4 runs (99 to 104 atoms): 1,671 to 2,446 s each on 16 vCPUs (AMD EPYC)."]}